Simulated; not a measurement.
{"formula": "RbTiO(PO4)", "space_group": "Pna2_1", "property": "the elastic constants, and the bulk, shear and Young's moduli", "method": {"name": "small strains, starting from the crystal as relaxed in revPBE", "program": "our DFT code", "run_in": "revPBE", "as_run": ["Our DFT code strained the relaxed crystal, in revPBE."], "in_general": "The cell is strained slightly along each independent direction, its atoms are relaxed, and the elastic constants are read from the stresses, in the ground state's own method and magnetic order. The moduli are Hill's means for a dense polycrystal at 0 K. They say how a perfect crystal gives at first, and nothing of when it yields or breaks. Our DFT code, VASP or ABINIT gives the forces and stresses, and our own scripts fit the constants to them. Outside our DFT code they also relax the atoms, and they correct VASP's stress for its cutoff."}, "notes": ["Our DFT code strained the relaxed crystal, in revPBE."], "structure": {"cell": {"a": 13.276, "b": 6.665, "c": 10.752}, "sites": [["Rb", "4a", 0.1061, 0.195, 0], ["Rb", "4a", 0.1155, 0.7837, 0.2502], ["Ti", "4a", 0.1295, 0.4979, 0.5759], ["Ti", "4a", 0.2473, 0.7652, 0.8241], ["P", "4a", -0.0003, 0.3365, 0.3174], ["P", "4a", 0.1797, 0.0028, 0.5655], ["O", "4a", 0.0148, 0.4805, 0.4281], ["O", "4a", 0.0166, 0.5373, 0.695], ["O", "4a", 0.0958, 0.7987, 0.8399], ["O", "4a", 0.0957, 0.2055, 0.2944], ["O", "4a", 0.1148, 0.1918, 0.5953], ["O", "4a", 0.1147, 0.8151, 0.5351], ["O", "4a", 0.2208, 0.4547, 0.435], ["O", "4a", 0.2228, 0.5496, 0.6865], ["O", "4a", 0.2496, 0.458, 0.1786], ["O", "4a", 0.2509, 0.5457, 0.9497]], "relaxed_in": "revPBE", "starting_structure": "a measured one from the Crystallography Open Database"}, "values": {"bulk_modulus_in_GPa": 69, "shear_modulus_in_GPa": 42, "Young's_modulus_in_GPa": 104}, "notes_on_the_results": {"notes": ["Elastic constants in GPa (atoms relaxed under strains of about 1%, x along a and y in the plane of a and b): C₁₁ = 121, C₁₂ = 38.1, C₁₃ = 41.4, C₂₂ = 121, C₂₃ = 49.2, C₃₃ = 125, C₄₄ = 45.9, C₅₅ = 43.6, C₆₆ = 40.3.", "A polycrystal, by Hill's mean: bulk modulus 69.3 GPa, shear modulus 41.8 GPa, Young's modulus 104 GPa, Poisson's ratio 0.25."]}, "run_times": {"this_calculation": ["Our DFT code, revPBE relaxation in a fixed cell for the elastic constants, 7 runs (64 atoms, 24 k-points): from 41 s (4 steps) to 3.4 min (7 steps) on 16 vCPUs, summing to 13 min."]}}